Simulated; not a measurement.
{"formula": "La2MnN3", "space_group": "Immm", "property": "infrared spectrum", "method": {"name": "r²SCAN+U (U = 1.7 eV on Mn), from the harmonic vibrations at Γ and the Born charges, with those charges from Berry phases, and with the electronic permittivity in PBEsol+U (U = 3.9 eV on Mn)", "program": "dft", "known_error": "In our tests of r²SCAN on 200 measured infrared and Raman lines of 41 crystals, half of the frequencies were within 1.6% and nine in ten within 7%, soft ones worst, but no intensity was compared with a measurement; none of those tests was on a magnet or was in r²SCAN+U."}, "notes": ["By symmetry, the optical modes are 2Ag + 2B2g + 2B3g, seen in Raman spectra alone; and 3B1u + 3B2u + 3B3u, seen in infrared spectra alone.", "Only a few kinds of bond are examined in naming a mode's motion, so it may also stretch others.", "The magnetic order has less symmetry than the atoms, and the modes are averaged over its domains, so any splitting that it causes is left out.", "The lines are at their harmonic, transverse frequencies. Stability away from Γ wasn't calculated. Intensities are areas, averaged over directions and for a mole of the formula as it's written. A relative one has the largest as 100, and is null where symmetry forbids the line. Brackets give the direction of the field that is absorbed. Only the main shares of the kinetic energy are given.", "The remaining notes are on the crystal's structure and ground state.", "r²SCAN can choose the wrong magnetic order, or give one to a crystal that really has none."], "caution": "The crystal's structure or ground state is in some doubt; see the notes after the results.", "structure": {"cell": {"a": 3.624, "b": 3.911, "c": 12.909}, "sites": [["La", "4i", 0, 0, 0.3507], ["Mn", "2a", 0, 0, 0], ["N", "2d", 0.5, 0, 0.5], ["N", "4i", 0, 0, 0.1571]], "relaxed_in": "r²SCAN", "starting_structure": "a guess, made by putting other elements into another crystal's structure, and relaxing or resizing it with learned potentials"}, "values": {"infrared_active_lines": 9, "strongest_line_cm-1": null}, "ground_state": {"method": "r²SCAN", "program": "dft", "energy_above_hull_meV_per_atom": 0, "magnetic_order": "antiferromagnetic"}, "notes_on_the_results": {"notes": ["In r²SCAN the gap is under 0.3 eV, so the crystal was relaxed again in r²SCAN+U, with a U of 1.7 eV on Mn. These results are for that crystal, and the structure that is given is the one from which it began. The new cell is 1.0% larger, and its gap on the k-mesh is 0.42 eV. HSE06 gave no electronic permittivity. The response to a field didn't converge with the k-points of our usual mesh, and no finer one was run. So PBEsol stood in for HSE06, with a U of 3.9 eV on Mn. In our tests PBEsol+U's value was 8 to 34% above HSE06's in seven magnets, and 81% in one with a narrow gap, so it doesn't compare well with another crystal's in HSE06. In PBEsol+U the least direct gap is only 0.27 eV, under our limit of 0.3 eV, below which the response to a field may not be converged. So the spectrum's numbers are only as calculated, and none but the number of lines counts as a value.", "The Born charges, as means over directions and each element's atoms, are 4.13 for La, 3.32 for Mn and −3.86 for N. A line's dipole needn't follow from the mean Born charges, since their principal values run from 0.55 to 4.80 for Mn and from −5.75 to −2.70 for N.", "The highest longitudinal wave lies at 649 cm⁻¹.", "The remaining notes are on the crystal's structure and ground state.", "Calculated moments can open a gap as narrow as this crystal's in one that is really a metal, as r²SCAN's do in TaSe₂, though a real gap may also be wider."]}, "run_times": {"this_property": ["r²SCAN+U single point, 4 runs (12 atoms, spin-polarised): from 10 s (36 k-points, light settings) to 16 s (60 k-points) on 4 vCPUs (AMD EPYC), summing to 50 s.", "r²SCAN+U single point, 2 runs (12 atoms, spin-polarised): 11 s (200 k-points) and 15 s (288 k-points) on 16 vCPUs (AMD EPYC).", "r²SCAN+U search for the lowest filling of the orbitals, 2 runs (12 atoms, 20 k-points, spin-polarised, light settings): 9 to 10 s each on 4 vCPUs (AMD EPYC).", "r²SCAN+U relaxation (12 atoms, 108 k-points, spin-polarised, 6 steps): 15 s on 16 vCPUs (AMD EPYC).", "r²SCAN+U single point with band energies, 3 runs (12 atoms, 200 k-points, spin-polarised): from 14 s (bands at 74 k-points) to 26 s (bands at 199 k-points) on 16 vCPUs (AMD EPYC), summing to 54 s.", "r²SCAN+U finite-difference Γ-point phonons with their ground state (12 atoms, 200 k-points, spin-polarised): 3.0 min on 16 vCPUs (AMD EPYC).", "r²SCAN+U single point with Berry-phase polarisation, 11 runs (12 atoms, 7×7×7 k-mesh, spin-polarised): 14 to 75 s each on 16 vCPUs, summing to 7.7 min.", "HSE06 single point (12 atoms, 48 k-points, spin-polarised): 4.2 min on 16 vCPUs (AMD EPYC).", "HSE06 DFPT permittivity and Born charges with their ground state (12 atoms, 48 k-points, spin-polarised): 26 min on 32 vCPUs (AMD EPYC).", "PBEsol+U single point, 5 runs (12 atoms, spin-polarised): from 7 s (36 k-points, light settings) to 31 s (200 k-points) on 4 vCPUs (AMD EPYC), summing to 71 s.", "PBEsol+U search for the lowest filling of the orbitals, 2 runs (12 atoms, 20 k-points, spin-polarised, light settings): 5 to 7 s each on 4 vCPUs (AMD EPYC).", "PBEsol+U single point with band energies, 2 runs (12 atoms, 200 k-points, spin-polarised): 12 s (bands at 27 k-points) and 26 s (bands at 199 k-points) on 16 vCPUs (AMD EPYC).", "PBEsol+U DFPT permittivity and Born charges with their ground state (12 atoms, 200 k-points, further k-points of its own for the field's response, spin-polarised): 3.4 min on 16 vCPUs (AMD EPYC).", "Together these used 19 vCPU-hours."]}}